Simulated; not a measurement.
{"series": "On bare rutile TiO₂(110), one Ti atom takes 1 of an anionic ligand", "what_changes": "the ligand", "about": "These values are gathered from the members' own records, and the series may have further members that aren't given here. A pair of members is compared in the methods that have both. The methods disagree on it if two put it in opposite orders, each by more than any stated margin, and it's otherwise too close to tell if one is within that margin. Signs are counted likewise. A percentage is null where the mean size is within the margin. Agreement between methods doesn't show that they're right.", "quantities": [{"quantity": "the energy to take up the last ligand from its acid, in eV", "methods_and_checks": ["A model of a step in thermal atomic layer etching. Materials and reagents are varied systematically, so this pair needn't be a known or workable etch. Each value is the energy of its equation's right side less the left, so a large positive one is a very unfavourable step. What isn't in square brackets is a gas. Each gas is the one written molecule, though some would condense or form dimers, as those of Al and Ga do strongly. Plane-wave PAW DFT, with no zero-point terms. Learned potentials proposed the structures, r²SCAN+rVV10 converged them, and any other method is a single point on those. RPBE has no dispersion term, so can put a state that dispersion binds, as it does a large adsorbed molecule, far too high. This sort missed our check against whether acetylacetone etches oxide powders continuously, a little or not at all, which tests only an order. Over 9 cases, the energy of an atom's whole removal from one flat face in r²SCAN+rVV10 put 7 of 20 like pairs (35%) in the measured order, where the mark was 75% and chance gives 50%. So these energies alone don't tell which oxides an acid etches. No other acid was tested. Split afterwards, 4 of 6 pairs of one valence were right, but only 3 of the other 14. The likely reason is that these energies lack the entropy of the gas that is used up, and so favour a metal that takes more ligands. With two or more ligands on the atom, one search alone can miss a far lower form. "], "members": [{"member": "CF₃COO", "note": "[surface] + CF₃COOH → [Ti with 1 CF₃COO, 1 H]. Its own record lists a doubt.", "r²SCAN+rVV10": -2.3, "HSE06-D3(BJ)": -2.25, "rev-vdW-DF2": -1.95, "RPBE": -0.8, "ωB97M-V": -2.35}, {"member": "CH₃COO", "note": "[surface] + CH₃COOH → [Ti with 1 CH₃COO, 1 H]. Its own record lists a doubt.", "r²SCAN+rVV10": -2.29, "HSE06-D3(BJ)": -2.24, "rev-vdW-DF2": -1.96, "RPBE": -0.83, "ωB97M-V": -2.32}, {"member": "HCOO", "note": "[surface] + HCOOH → [Ti with 1 HCOO, 1 H]. Its own record lists a doubt.", "r²SCAN+rVV10": -2.21, "HSE06-D3(BJ)": -2.14, "rev-vdW-DF2": -1.87, "RPBE": -0.8, "ωB97M-V": -2.24}, {"member": "Me₂amd", "note": "[surface] + H(Me₂amd) → [Ti with 1 Me₂amd, 1 H]. Me₂amd is N,N'-dimethylacetamidinate. Its own record lists a doubt.", "r²SCAN+rVV10": -2.31, "HSE06-D3(BJ)": -2.39, "rev-vdW-DF2": -2.0, "RPBE": -0.31, "ωB97M-V": -2.4}, {"member": "OCH₃", "note": "[surface] + CH₃OH → [Ti with 1 OCH₃, 1 H]. Its own record lists a doubt.", "r²SCAN+rVV10": -1.53, "HSE06-D3(BJ)": -1.5, "rev-vdW-DF2": -1.34, "RPBE": -0.57, "ωB97M-V": -1.57}, {"member": "OiPr", "note": "[surface] + iPrOH → [Ti with 1 OiPr, 1 H]. OiPr is isopropoxide. Its own record lists a doubt.", "r²SCAN+rVV10": -1.67, "HSE06-D3(BJ)": -1.7, "rev-vdW-DF2": -1.47, "RPBE": -0.57, "ωB97M-V": -1.72}, {"member": "SCH₃", "note": "[surface] + CH₃SH → [Ti with 1 SCH₃, 1 H]. Its own record lists a doubt.", "r²SCAN+rVV10": -1.22, "HSE06-D3(BJ)": -1.34, "rev-vdW-DF2": -1.05, "RPBE": -0.16, "ωB97M-V": -1.17}, {"member": "acac", "note": "[surface] + Hacac → [Ti with 1 acac, 1 H]. acac is acetylacetonate. Its own record lists a doubt.", "r²SCAN+rVV10": -2.27, "HSE06-D3(BJ)": -2.29, "rev-vdW-DF2": -1.86, "RPBE": -0.25, "ωB97M-V": -2.37}, {"member": "acnac", "note": "[surface] + Hacnac → [Ti with 1 acnac, 1 H]. acnac is 4-iminopent-2-en-2-olate. Its own record lists a doubt.", "r²SCAN+rVV10": -1.88, "HSE06-D3(BJ)": -1.96, "rev-vdW-DF2": -1.52, "RPBE": 0.08, "ωB97M-V": -2.0}, {"member": "dmae", "note": "[surface] + Hdmae → [Ti with 1 dmae, 1 H]. dmae is 2-dimethylaminoethoxide. Its own record lists a doubt.", "r²SCAN+rVV10": -2.29, "HSE06-D3(BJ)": -2.29, "rev-vdW-DF2": -1.93, "RPBE": -0.15, "ωB97M-V": -2.4}, {"member": "hfac", "note": "[surface] + Hhfac → [Ti with 1 hfac, 1 H]. hfac is hexafluoroacetylacetonate. Its own record lists a doubt.", "r²SCAN+rVV10": -2.25, "HSE06-D3(BJ)": -2.19, "rev-vdW-DF2": -1.78, "RPBE": -0.1, "ωB97M-V": -2.34}, {"member": "tfac", "note": "[surface] + Htfac → [Ti with 1 tfac, 1 H]. tfac is trifluoroacetylacetonate. Its own record lists a doubt.", "r²SCAN+rVV10": -2.2, "HSE06-D3(BJ)": -2.19, "rev-vdW-DF2": -1.76, "RPBE": -0.12, "ωB97M-V": -2.32}], "agreement": {"margin": 0.03, "all methods but RPBE": {"on_each_member's_sign": {"agree": 12, "disagree": 0}, "on_each_pair's_order": {"agree": 47, "disagree": 4, "too_close_to_tell": 15}}, "all methods": {"on_each_member's_sign": {"agree": 11, "disagree": 1}, "on_each_pair's_order": {"agree": 25, "disagree": 27, "too_close_to_tell": 14}}, "HSE06-D3(BJ) against r²SCAN+rVV10": {"on_each_member's_sign": {"agree": 12, "disagree": 0}, "on_each_pair's_order": {"agree": 54, "disagree": 0, "too_close_to_tell": 12}, "mean_difference": -0.005, "mean_absolute_difference_as_percent_of_the_mean_size": 2.5, "mean_absolute_difference_in_changes_between_members_as_percent_of_their_mean_size": 18.9}, "rev-vdW-DF2 against r²SCAN+rVV10": {"on_each_member's_sign": {"agree": 12, "disagree": 0}, "on_each_pair's_order": {"agree": 52, "disagree": 1, "too_close_to_tell": 13}, "mean_difference": 0.327, "mean_absolute_difference_as_percent_of_the_mean_size": 16.1, "mean_absolute_difference_in_changes_between_members_as_percent_of_their_mean_size": 28.8}, "ωB97M-V against r²SCAN+rVV10": {"on_each_member's_sign": {"agree": 12, "disagree": 0}, "on_each_pair's_order": {"agree": 49, "disagree": 0, "too_close_to_tell": 17}, "mean_difference": -0.065, "mean_absolute_difference_as_percent_of_the_mean_size": 3.6, "mean_absolute_difference_in_changes_between_members_as_percent_of_their_mean_size": 14.5}, "RPBE against r²SCAN+rVV10": {"on_each_member's_sign": {"agree": 11, "disagree": 1}, "on_each_pair's_order": {"agree": 30, "disagree": 19, "too_close_to_tell": 17}, "mean_difference": 1.65, "mean_absolute_difference_as_percent_of_the_mean_size": 81.2, "mean_absolute_difference_in_changes_between_members_as_percent_of_their_mean_size": 136.2}}}]}